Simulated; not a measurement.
{"what": "The passage of one Bi atom through monolayer 1H-MoTe₂ with two Te vacancies, one in each face and as close as they can be.", "series": ["Metals through monolayer 1H-MoTe₂ with two Te vacancies, one in each face and as close as they can be (the metal changes)", "Bi through openings in monolayer 1H-MoTe₂ (the opening changes)", "Bi through sheets with two chalcogen vacancies, one in each face and as close as they can be (the sheet changes)"], "method": "Plane-wave PAW DFT in our DFT code, with a smooth cutoff about 450 eV, Gaussian smearing of 0.01 eV, a dipole correction and a search for lower electronic states at each minimum and top. Structures, and every value that names no other method, are from r²SCAN+rVV10 on Γ alone, at its own lattice constant. The values of HSE06+rVV10, rev-vdW-DF2, RPBE are single points at those structures, and not their own minima or saddles. HSE06's rVV10 has our DFT code's own fitted damping. RPBE has no dispersion. Each value under energies includes the change that r²SCAN+rVV10 gave on a Γ-centred 3×3 k-mesh. The periodic cell is neutral, with one guest, and the sheet free-standing, with no substrate, metal film or field. Energies are static, with no zero-point or thermal terms, and with collinear spin and no spin–orbit coupling.", "search": "The learned potential PET-MAD-S 1.6 proposed the structures: it dropped the atom on up to ten spots of each face (or of one, where they're alike) and put it at 16 random places in the sheet, all within 2.6 Å of the defect's middle, and relaxed 12 ways through, of which 1 had its minima relaxed in DFT. The minima and tops given here were then relaxed in r²SCAN+rVV10, with every atom free and the cell fixed, the tops by a climbing elastic band. The atom was also dropped into the widest channel in r²SCAN+rVV10 itself. The path is the lowest over all those hops, which may be joined through copies by symmetry. Hops that looked far lower than the highest weren't climbed. No path was tried on which the atom stays behind in place of one of the sheet's, so a lower route may exist.", "lab_check": "The barriers are unchecked, as we found no measured one for a metal's passage through a known opening. Against related measurements, mostly on supported sheets or bulk crystals, r²SCAN+rVV10 missed two of our marks. Taking a top under the free atom's energy plus 0.3 eV as passable, it gave 4 of 5 reported outcomes (3 of them inferred with DFT's help), but not the only one that was blocked, Au at bilayer silica. For K on graphene it gave a binding 46% (0.46 eV) stronger, and a height just over 7% lower, than those on graphite, against marks of 25% and 7%. It met our marks on 6 bond lengths in graphene's holes (1.2% off on average; 4 are EXAFS fits of N-doped carbon powders) and on adatoms' sites and magnetism (5 of 6 right, but not Co's site).", "known_errors": "The search can miss a lower path or minimum. A second one, with other random starts and twice the effort, moved 5 of 58 random cases' barriers by over 0.1 eV: one down by 0.4 eV (53%), and four up by 8 to 14%. Another learned potential led DFT to a barrier over 0.1 eV lower in 2 of 27 (by 4 to 5%), and to such a deeper minimum in 1 of 28 (by 7% of its binding). Cells about twice as large moved 10 barriers by 0.05 eV on average (1.5% of their mean, but 45% of the smallest), and their binding energies by up to 7%, though the cases that depend most on the k-mesh weren't among them. In 4 cases VASP, on the same structures, differed by up to 0.02 eV in the barrier (at most 8%) and up to 0.13 eV in the binding energy (29% of that one).", "definitions": "A minimum counts if the guest has pulled none of the sheet's atoms from its place and lies within 3.4 Å of the defect's axis, or else only where no other was found. A landing is the lowest such one that an atom dropped from that side relaxed into, which can lie within the sheet, or at which the proposed paths stopped at over 2.3 Å from the middle on that side, if the way from there has the same top. A barrier is the path's top over that landing, so it leaves out the energy to get away again afterwards. The binding energy is the free atom's and the empty sheet's, less that of the deepest minimum that counts, which needn't lie on the path. A height is over the sheet's middle plane, as that lies about the atom. The solid metal is rhombohedral Bi.", "empty_sheet": {"cell": "Mo21Te40", "unstrained_lattice_constant_A": 3.54, "faces_are_alike": true, "widest_straight_channel_radius_to_the_nuclei_A": 1.87, "cell_moment_muB": {"r²SCAN+rVV10": 0.0, "HSE06+rVV10": 0.0, "rev-vdW-DF2": 0.0, "RPBE": 0.0}, "highest_filled_and_lowest_empty_level_from_the_upper_vacuum_eV": {"r²SCAN+rVV10": [-5.1, -4.03], "HSE06+rVV10": [-5.35, -3.89]}, "about": "This is the lowest form that was found from starts near the plain cut. One whose atoms have hopped to other sites could be lower.", "largest_move_as_the_opening_relaxed_A": 0.45}, "free_atom_moment_muB": {"r²SCAN+rVV10": 3.0, "HSE06+rVV10": 3.0, "rev-vdW-DF2": 3.0, "RPBE": 3.0}, "outcome": "In r²SCAN+rVV10 the opening holds the atom 2.3 eV more tightly than the perfect sheet does, so getting away costs more than passing.", "energies": {"barrier_from_above_eV": {"r²SCAN+rVV10": 0.68, "HSE06+rVV10": 0.2, "rev-vdW-DF2": 0.78, "RPBE": 0.85}, "binding_energy_eV": {"r²SCAN+rVV10": 2.71, "HSE06+rVV10": 3.26, "rev-vdW-DF2": 2.9, "RPBE": 1.94}, "top_over_the_free_atom_eV": {"r²SCAN+rVV10": -2.03, "HSE06+rVV10": -3.06, "rev-vdW-DF2": -2.12, "RPBE": -1.09}, "deepest_minimum_over_the_solid_metal_eV": {"r²SCAN+rVV10": -0.16}, "top_over_the_solid_metal_eV": {"r²SCAN+rVV10": 0.52}, "deepest_minimum_over_an_adatom_on_the_perfect_sheet_eV": {"r²SCAN+rVV10": -2.34, "HSE06+rVV10": -2.79, "rev-vdW-DF2": -2.44, "RPBE": -1.93}, "top_over_an_adatom_on_the_perfect_sheet_eV": {"r²SCAN+rVV10": -1.66, "HSE06+rVV10": -2.59, "rev-vdW-DF2": -1.66, "RPBE": -1.09}}, "agreement": {"barrier_from_above": "The 4 functionals span 0.65 eV (96% of r²SCAN+rVV10's value), and agree on the sign.", "binding_energy": "The 4 functionals span 1.32 eV (49% of r²SCAN+rVV10's value), and agree on the sign.", "top_over_the_free_atom": "The 4 functionals span 1.97 eV (97% of r²SCAN+rVV10's value), and agree on the sign."}, "rates": {"about": "log₁₀ of the passages a second of an atom at the upper landing, by Arrhenius's law with an assumed, and not calculated, attempt frequency of 10¹³ per second. It leaves out getting away on the far side, and the atom's leaving by easier ways.", "at_100_C": {"r²SCAN+rVV10": 3.8, "HSE06+rVV10": 10.3, "rev-vdW-DF2": 2.5, "RPBE": 1.5, "spread_in_decades": 8.8}, "at_400_C": {"r²SCAN+rVV10": 7.9, "HSE06+rVV10": 11.5, "rev-vdW-DF2": 7.2, "RPBE": 6.6, "spread_in_decades": 4.9}}, "landing_from_above": {"height_A": 2.25, "nearest_neighbours_A": {"Mo": [2.83, 2.85, 2.85]}, "guest_hirshfeld_moment_muB": 0.18, "guest_bader_charge_e": 0.06, "largest_move_of_a_sheet_atom_A": 0.24, "cell_moment_muB": {"r²SCAN+rVV10": 1.0, "HSE06+rVV10": 1.0, "rev-vdW-DF2": 1.0, "RPBE": 1.0}, "highest_filled_and_lowest_empty_level_from_the_upper_vacuum_eV": {"r²SCAN+rVV10": [-4.89, -4.62], "HSE06+rVV10": [-5.12, -4.58]}}, "top_of_the_path": {"height_A": 0.0, "nearest_neighbours_A": {"Mo": [2.67, 2.67, 2.67]}, "guest_hirshfeld_moment_muB": 0.06, "guest_bader_charge_e": -0.11, "sheet_bonds_opened": ["Mo–Mo from 2.76 to 4.62 Å", "Mo–Mo from 2.76 to 4.61 Å", "Mo–Mo from 2.76 to 4.64 Å"], "largest_move_of_a_sheet_atom_A": 1.08, "cell_moment_muB": {"r²SCAN+rVV10": 1.0, "HSE06+rVV10": 1.0, "rev-vdW-DF2": 1.0, "RPBE": 1.0}, "highest_filled_and_lowest_empty_level_from_the_upper_vacuum_eV": {"r²SCAN+rVV10": [-5.08, -4.58], "HSE06+rVV10": [-5.35, -4.53]}, "energy_of_bending_the_sheet_alone_eV": 2.84}, "path": {"about": "From above to below, in r²SCAN+rVV10, without the finer mesh. Energies count from the landing from above, and the images' include the smearing's entropy.", "steps": [{"minimum_eV": 0.0, "height_A": 2.25, "nearest_neighbours_A": {"Mo": [2.83, 2.85, 2.85]}}, {"hop": "climbed", "top_eV": 0.67, "images_height_A": [2.25, 1.92, 1.44, 0.88, 0.0, -0.68, -1.34, -1.86, -2.25], "images_eV": [0.0, 0.27, 0.58, 0.56, 0.67, 0.58, 0.63, 0.29, 0.0], "images_cell_moment_muB": [1.0, 1.0, 1.0, 1.0, 1.0, 1.0, 1.0, 1.0, 1.0], "its_dips_relaxed": [{"minimum_eV": 0.56, "height_A": -0.91, "nearest_neighbours_A": {"Mo": [2.67, 2.67, 2.67]}}]}, {"minimum_eV": 0.0, "height_A": -2.25, "nearest_neighbours_A": {"Mo": [2.83, 2.85, 2.85]}}], "crosses_this_far_from_the_axis_A": 0.0}, "structures": {"about": "Cartesian positions in Å, from r²SCAN+rVV10, of the guest and of 24 of the sheet's atoms about its way.", "cell": [[15.928, 3.065, 0.0], [-10.619, 12.261, 0.0], [0.0, 0.0, 18.0]], "empty": ["Mo -1.38 0.81 0.00", "Mo -3.51 4.02 0.00", "Te -1.70 2.90 1.77", "Te -1.70 2.90 -1.77", "Mo 3.48 -2.01 0.00", "Mo 1.39 0.79 0.00", "Te 3.36 0.02 1.77", "Te 3.36 0.02 -1.77", "Mo 0.00 4.02 0.00", "Te 1.70 2.88 1.77", "Te 1.70 2.88 -1.77", "Mo 5.24 1.03 0.00", "Mo 3.51 4.01 0.00", "Mo -1.73 -5.05 0.00", "Mo -3.48 -2.01 0.00", "Te -1.66 -2.92 1.77", "Te -1.66 -2.92 -1.77", "Mo -5.23 1.04 0.00", "Te -3.35 0.03 1.77", "Te -3.35 0.03 -1.77", "Mo 1.72 -5.05 0.00", "Mo -0.01 -1.60 0.00", "Te 1.65 -2.91 1.77", "Te 1.65 -2.91 -1.77"], "landing_from_above": ["Bi 0.01 -0.01 2.30", "Mo -1.47 0.88 0.05", "Mo -3.52 4.06 -0.02", "Te -1.74 2.99 1.78", "Te -1.69 2.94 -1.76", "Mo 3.49 -2.02 0.04", "Mo 1.52 0.94 0.08", "Te 3.45 0.04 1.80", "Te 3.37 0.01 -1.74", "Mo 0.02 4.05 0.03", "Te 1.77 3.02 1.81", "Te 1.72 2.95 -1.76", "Mo 5.26 1.04 0.00", "Mo 3.54 4.06 -0.02", "Mo -1.75 -5.09 -0.01", "Mo -3.49 -2.05 0.03", "Te -1.73 -3.05 1.82", "Te -1.70 -2.97 -1.76", "Mo -5.26 1.03 -0.02", "Te -3.43 0.02 1.77", "Te -3.36 0.00 -1.75", "Mo 1.73 -5.09 -0.01", "Mo -0.05 -1.82 0.09", "Te 1.69 -3.03 1.81", "Te 1.67 -2.94 -1.74"], "top_of_the_path": ["Bi 0.01 0.00 0.00", "Mo -2.31 1.33 0.00", "Mo -3.33 4.22 0.00", "Te -1.75 3.09 1.94", "Te -1.75 3.09 -1.94", "Mo 3.36 -1.94 0.00", "Mo 2.31 1.35 0.00", "Te 3.57 -0.03 1.93", "Te 3.57 -0.03 -1.93", "Mo -0.01 3.88 0.00", "Te 1.75 3.11 1.93", "Te 1.75 3.11 -1.93", "Mo 5.34 0.78 0.00", "Mo 3.34 4.23 0.00", "Mo -1.99 -5.00 0.00", "Mo -3.36 -1.93 0.00", "Te -1.81 -3.06 1.93", "Te -1.81 -3.06 -1.93", "Mo -5.32 0.77 0.00", "Te -3.56 -0.03 1.93", "Te -3.56 -0.03 -1.93", "Mo 1.99 -5.02 0.00", "Mo -0.01 -2.67 0.00", "Te 1.81 -3.08 1.92", "Te 1.81 -3.08 -1.92"]}, "run_times": ["relaxation with r²SCAN+rVV10 in our DFT code (3 atoms): 9 s on 8 vCPUs (AMD EPYC).", "starting structures, relaxed by the learned potential PET-MAD-S 1.6 (61 atoms): 36 s on 4 vCPUs (AMD EPYC).", "r²SCAN+rVV10 relaxations in our DFT code, with searches for lower electronic states, 18 runs (61 to 62 atoms): 117 to 809 s each on 16 vCPUs (AMD EPYC, AMD EPYC 9755, Intel Xeon).", "a search for resting places and paths, by the learned potential PET-MAD-S 1.6 (62 atoms): 817 s on 8 vCPUs (Intel Xeon).", "r²SCAN+rVV10 climbing elastic band in our DFT code, with a search for lower electronic states at its top (62 atoms): 3,235 s on 16 vCPUs (Intel Xeon).", "single points in our DFT code, with searches for lower electronic states, by r²SCAN+rVV10, rev-vdW-DF2, RPBE, 4 runs (1 to 62 atoms): 51 to 1,657 s each on 16 vCPUs (AMD EPYC, Intel Xeon).", "HSE06+rVV10 single point in our DFT code, started from r²SCAN+rVV10's, with searches for lower electronic states, 2 runs (62 atoms): 61 to 65 s each on one H100.", "single points in our DFT code, with searches for lower electronic states, by r²SCAN+rVV10 (61 atoms): 181 s on 16 vCPUs (AMD EPYC).", "HSE06+rVV10 single point in our DFT code, started from r²SCAN+rVV10's, with searches for lower electronic states, 2 runs (1 to 61 atoms): 17 to 58 s each on one H200.", "r²SCAN+rVV10 relaxation of the solid metal in our DFT code (2 atoms): 22 s on 8 vCPUs (AMD EPYC)."]}